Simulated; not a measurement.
{"formula": "C13H14N2O2", "space_group": "P-1", "property": "Bader charges", "method": {"name": "r²SCAN+rVV10, with Bader's analysis of the density", "program": "our DFT code", "known_error": "In our tests on over 100 crystals, our DFT code's and VASP's mean charges of an element differed by 0.01 e in the median, and by about 0.3 e at most, in perchlorates, where our DFT code's match a calculation with all the electrons."}, "notes": ["Sites are numbered by element in the order of the structure's list, and are given only where an element's atoms differ by 0.05 e or more.", "A Bader charge is not an oxidation state: in a salt it's usually smaller, and in an alloy it also counts how the atoms share the space.", "Our own script averages the atoms' charges, and gives any maximum of the density on a bond between two like atoms of a non-metal or metalloid to those atoms.", "The remaining notes are on the crystal's structure and ground state.", "In a crystal of molecules, the gap in r²SCAN+rVV10 was typically 35 to 45% narrower than by G₀W₀ in our tests."], "structure": {"cell": {"a": 8.146, "b": 8.146, "c": 10.474, "alpha": 74.29, "beta": 83, "gamma": 58.21}, "sites": [["C", "2i", 0.1356, 0.0329, 0.1292], ["C", "2i", 0.1328, 0.0231, 0.7755], ["C", "2i", 0.162, 0.3158, 0.1571], ["C", "2i", 0.172, 0.1348, 0.2134], ["C", "2i", 0.1857, 0.415, 0.2352], ["C", "2i", 0.2105, 0.0514, 0.3495], ["C", "2i", 0.2216, 0.3329, 0.3714], ["C", "2i", 0.2471, 0.4438, 0.4508], ["C", "2i", 0.2357, 0.1494, 0.428], ["C", "2i", 0.3036, 0.4563, 0.663], ["C", "2i", 0.3314, 0.912, 0.7914], ["C", "2i", 0.3683, 0.7411, 0.891], ["C", "2i", 0.3347, 0.3329, 0.8034], ["H", "2i", 0.0353, 0.1645, 0.7104], ["H", "2i", 0.1367, 0.3794, 0.0512], ["H", "2i", 0.1749, 0.6048, 0.6515], ["H", "2i", 0.1646, 0.0779, 0.0251], ["H", "2i", 0.179, 0.5549, 0.1902], ["H", "2i", 0.2254, 0.8714, 0.1631], ["H", "2i", 0.2213, 0.909, 0.3937], ["H", "2i", 0.2123, 0.3131, 0.8348], ["H", "2i", 0.2675, 0.0831, 0.533], ["H", "2i", 0.3481, 0.4097, 0.8683], ["H", "2i", 0.4276, 0.4715, 0.627], ["H", "2i", 0.4337, 0.9507, 0.7399], ["H", "2i", 0.5064, 0.6172, 0.9334], ["H", "2i", 0.4647, 0.1859, 0.8139], ["O", "2i", 0.2415, 0.601, 0.4034], ["O", "2i", 0.2766, 0.3545, 0.58], ["N", "2i", 0.064, 0.9188, 0.8627], ["N", "2i", 0.2055, 0.7445, 0.9341]], "relaxed_in": "r²SCAN+rVV10", "starting_structure": "a measured one from the Crystallography Open Database"}, "values": {"mean_charges_e": {"C": 0.23, "H": 0.07, "O": -1.2, "N": -0.8}, "charges_of_unlike_sites_e": {"C1": 0.37, "C2": 0.36, "C3": -0.03, "C4": -0.03, "C5": -0.03, "C6": -0.04, "C7": -0.03, "C8": 1.63, "C9": -0.03, "C10": 0.42, "C11": -0.04, "C12": 0.48, "C13": -0.01, "H1": 0.14, "H2": 0.06, "H3": 0.05, "H4": 0.07, "H5": 0.09, "H6": 0.08, "H7": 0.09, "H8": 0.01, "H9": 0.09, "H10": 0.04, "H11": 0.07, "H12": 0.09, "H13": 0.08, "H14": 0.01, "O1": -1.24, "O2": -1.15, "N1": -0.87, "N2": -0.74}, "mean_basin_volumes_Å3": {"C": 10.0, "H": 6.2, "O": 16.1, "N": 12.6}}, "ground_state": {"method": "r²SCAN+rVV10", "program": "our DFT code", "energy_above_hull_meV_per_atom": 200, "magnetic_order": "none"}, "notes_on_the_results": {"notes": ["The basins leave out 3% of the cell, where the density is under 0.001 electrons per bohr³.", "The remaining notes are on the crystal's structure and ground state.", "Its volume ends 9% smaller than in the measured structure from which it began. The calculation leaves out thermal and zero-point expansion."]}, "run_times": {"this_property": ["Our DFT code, r²SCAN+rVV10 single point with Bader charges (62 atoms, 75 k-points): 48 s on 16 vCPUs (Intel Xeon)."]}}